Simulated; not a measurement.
{"formula": "SrNbO3", "space_group": "Pm-3m", "property": "surface energy and work function", "of": {"face": "(2 1 0)", "terminations": ["half a plane of NbO2, with SrO at 0.90 Å beneath it as cut", "half a plane of NbO2, with SrO at 0.90 Å beneath it as cut"]}, "method": {"name": "r²SCAN on a slab", "program": "dft", "known_error": "In our r²SCAN tests, work functions were 0.2 eV too low on average and up to 0.7 (37 faces of 16 crystals), and five elements' mean surface energies within 21% of measurement; compounds' are untested."}, "notes": ["The surface stress is rough: in our test on one face of a metal, it went from 0.8 to 1.9 N/m with the mesh and the thickness.", "The cut leaves half of one plane on each side, and a face that ends in a whole plane can have very different values.", "The cut breaks 27.4 Sr–O (2.86 Å) and 8.2 Nb–O (2.02 Å) bonds per nm², for the two new faces together.", "The slab's two sides end in the same planes, but their atoms may lie differently, so its energy and stress are their means, and any pair of numbers has one for each.", "The slab is bare and stoichiometric. A learned potential (PET-OMat) chose its cut and starting positions, from which r²SCAN relaxed it, with its middle held. A reconstruction may have been missed, and no other thickness was tried.", "The remaining notes are on the crystal's structure and ground state.", "A measured crystal that otherwise matches it is reported with a distortion to a lower symmetry, which the calculated one lacks."], "values": {"mean_surface_energy_J_per_m2": 1.49, "work_function_eV": [3.14, 2.95], "mean_tensile_surface_stress_averaged_over_directions_N_per_m": 0.9, "outer_atoms_move_out_from_slab_middle_A": [{"Nb": -0.14, "O": {"least": -0.31, "greatest": -0.03}}, {"Nb": -0.58, "O": {"least": -0.55, "greatest": -0.3}}]}, "structure": {"cell": {"a": 4.038}, "sites": [["Sr", "1a", 0, 0, 0], ["Nb", "1b", 0.5, 0.5, 0.5], ["O", "3c", 0, 0.5, 0.5]], "relaxed_in": "r²SCAN", "starting_structure": "a calculated one from the Materials Project", "slab": {"atoms": 60, "thickness_A": 10.8, "surface_cell": {"a": 4.04, "b": 18.06, "gamma": 90.0}}}, "ground_state": {"method": "r²SCAN", "program": "dft", "energy_above_hull_meV_per_atom": 4, "magnetic_order": "none"}, "notes_on_the_results": {"notes": ["Another cut of this face gives 1.41 J/m², as the mean of its two sides.", "Another cut of this face gives 1.48 J/m²."]}, "run_times": {"this_property": ["The learned potential PET-OMat, screening and relaxations of candidate slabs, 3 runs (at most 112 atoms): from 79 s (1 face) to 3.0 min (7 faces) on 16 vCPUs (Intel Xeon), summing to 5.6 min.", "r²SCAN relaxation in a fixed cell, 7 runs (cell with vacuum): from 53 s (20 atoms, 81 k-points, 5 steps) to 19 min (60 atoms, 18 k-points, 20 steps) on 16 vCPUs, summing to 62 min.", "r²SCAN single point, 8 runs: from 16 s (10 atoms, 1,666 k-points) to 4.2 min (60 atoms, 42 k-points, cell with vacuum) on 16 vCPUs (AMD EPYC), summing to 11 min.", "r²SCAN single point, 5 runs: from 19 s (5 atoms, 3,332 k-points) to 58 s (5 atoms, 3,024 k-points) on 4 vCPUs (AMD EPYC), summing to 3.8 min.", "Together these used 21 vCPU-hours.", "These runs were for 7 cuts of its faces together."]}}